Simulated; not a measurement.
{"formula": "Na2MnScSe4", "space_group": "P2/m", "property": "magnetocrystalline anisotropy and orbital moments", "method": {"name": "r²SCAN with spin–orbit coupling, in the projected form, by second variation, summed by tetrahedra", "program": "dft", "known_error": "On 20 ferromagnetic metals in our tests, given their measured structures and orders, it had the measured easy direction for 16 and the anisotropy constant within a factor of two for 10, but another order can reverse its sign. r²SCAN has no unique form for spins that can tilt. On 60 random magnets with small cells, in the DFT code but with smearing, older PAW data and coarser k-meshes, the spin–orbit part in its multicollinear form, which we trust less, differed from the projected form's by a median of 21%, and had the other sign for 6. In the projected form, second variation came within 10% of self-consistent runs for 56 of the 58 of those that had both."}, "notes": ["The anisotropy field is 2K/M, the magnetic hardness is √(K/μ₀M²), and the bound on the energy product is for a coercivity as large as that field.", "The anisotropy is for 0 K, and includes the dipolar energy. We haven't tested the orbital moments against measurements.", "An element's sites are numbered as they come in the structure.", "The remaining notes are on the crystal's structure and ground state.", "Without a U, r²SCAN can turn an insulating sulfide or selenide with moments into a metal, as r²SCAN did GaV₄S₈ in our tests, though most such metals had no gap in HSE06 either.", "r²SCAN can give a metal moments that are too large, or that the real one lacks, and can choose the wrong order."], "values": {"anisotropy_constant_MJ_per_m3": 0.63, "anisotropy_energy_meV_per_magnetic_atom": 0.7, "easy_axis": "[−0.90 0 1]", "hard_axis": "b", "direction_is_clear_of_the_k_point_error": true, "anisotropy_field_T": 6.0, "magnetic_hardness_parameter": 3.39, "bound_on_the_energy_product_kJ_per_m3": 14, "spin_magnetisation_T": 0.26, "orbital_moments_μB": {"spins along [−0.90 0 1]": {"Mn": 0.021, "Se1": 0.021, "Se2": 0.001}, "spins along [1 0 0.83]": {"Mn": 0.022, "Se1": 0.009, "Se2": 0.008}}}, "structure": {"cell": {"a": 6.648, "b": 3.884, "c": 7.23, "beta": 107.66}, "sites": [["Na", "1a", 0, 0, 0], ["Na", "1e", 0.5, 0.5, 0], ["Mn", "1f", 0, 0.5, 0.5], ["Sc", "1g", 0.5, 0, 0.5], ["Se", "2m", 0.2326, 0, 0.7136], ["Se", "2n", 0.2517, 0.5, 0.2853]], "relaxed_in": "r²SCAN", "starting_structure": "a calculated one from the Alexandria database"}, "ground_state": {"method": "r²SCAN", "program": "dft", "energy_above_hull_meV_per_atom": 17, "magnetic_order": "ferromagnetic"}, "notes_on_the_results": {"notes": ["Spin–orbit coupling is added to the collinear state by second variation. In r²SCAN the spin moments within atomic spheres are Mn 4.01, Se1 −0.06, Se2 −0.05 μB.", "The easiest direction is [−0.90 0 1]. Spins along [1 0 0.83] cost 0.70 meV per magnetic atom more, and along b, the hardest, 0.74. The barrier between the first two is K = 0.63 MJ/m³, to within about 0.02 from the k-points and how they are summed.", "In meV per magnetic atom, the energy along [1 0 0.83] less that along [−0.90 0 1] is made of +0.69 from spin–orbit coupling in second variation with smearing, +0.01 from removing the smearing and +0.00 from the dipolar fields between the atoms (without a sample's shape). Half the change in each element's spin–orbit energy is Na +0.00, Mn −0.14, Sc +0.00, Se +0.81. That splits what two elements cause together equally between them, and would add up to the first part if second order were exact.", "Orbital moments are means over a site's atoms, projected on orthogonalised (Löwdin) atomic orbitals, in second variation, and positive where parallel to the atom's spin.", "The dipolar part is summed over the spin density of the run without spin–orbit coupling. It leaves out each atom's field on itself, taking an atom to be all the points that lie nearest to it.", "In its projected form, r²SCAN sees the spin density only along the direction that is being tested, so a tilt of the spins away from that direction has no exchange field.", "The finest k-mesh has 2,000 points. The directions' energies are summed on it by tetrahedra, which have no smearing but converge more slowly with the k-mesh. The density, the spin and orbital moments and the elements' shares have a Gaussian smearing of 0.1 eV. The PAW data and the cutoff, of 528 eV, are the defaults of the DFT code."]}, "run_times": {"this_property": ["r²SCAN single point (8 atoms, 250 k-points, spin-polarised): 84 s on 4 vCPUs (Intel Xeon).", "NumPy and SciPy, dipolar sum over the spin density: 8 s on 4 vCPUs (Intel Xeon).", "r²SCAN single point with force-theorem magnetic anisotropy, continued from the converged state (8 atoms, 250 k-points, 2,000-point k-mesh for the non-self-consistent bands, spin-polarised): 11 min on 4 vCPUs (Intel Xeon).", "Together these used 50 vCPU-minutes."]}}